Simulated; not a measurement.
{"formula": "LiTi2O4", "space_group": "Fd-3m", "property": "relaxed structure and ground state", "method": {"name": "MS2", "program": "VASP 6.6.1", "in_general": "The crystal is relaxed with density functional theory in VASP, a plane-wave PAW code, using MS2, a meta-GGA functional, with spin. DFT starts from a learned potential's guess (PET-MAD or PET-OMat) where that lies near the starting structure, and from the starting structure too where the guess goes far. A few collinear magnetic orders are tried wherever a moment survives, and the relaxation keeps the starting symmetry unless such an order lowers it. All this is at 0 K, for perfectly ordered crystals, without zero-point energy, spin–orbit coupling, a Hubbard U or long-range dispersion forces. VASP gives the energies, forces and stresses, and our own optimiser moves the atoms and the cell, with the stress corrected for the finite cutoff. In our tests, runs on one structure settled in states up to 0.17 eV per atom apart, and volumes were up to 8% too small.", "caveats": ["The ground state's runs didn't search the filling of the open d or f shell, so a state of lower energy, perhaps with a gap, may have been missed.", "In our tests on magnetic metals, MS2's runs in VASP on one structure settled in states up to 0.17 eV per atom apart."]}, "structure": {"origin_choice": 2, "cell": {"a": 8.37}, "sites": [["Li", "8a", 0.125, 0.125, 0.125], ["Ti", "16d", 0.5, 0.5, 0.5], ["O", "32e", 0.2621, 0.2621, 0.2621]], "relaxed_in": "MS2", "starting_structure": "a measured one from the Crystallography Open Database", "before_relaxation": {"space_group": "Fd-3m", "origin_choice": 2, "cell": {"a": 8.391}, "sites": [["Li", "8a", 0.125, 0.125, 0.125], ["Ti", "16d", 0.5, 0.5, 0.5], ["O", "32e", 0.265, 0.265, 0.265]]}}, "values": {"volume_Å3_per_atom": 10.47, "density_g_per_cm3": 3.78, "formation_energy_eV_per_atom": -2.968, "band_gap_eV": 0.0, "magnetic_order": "ferromagnetic", "net_spin_moment_μB_per_formula_unit": 0.64, "largest_atomic_spin_moment_μB": 0.22}, "measured": ["Measured at an unlisted temperature: a = 8.391 Å (Deschanvres et al., Materials Research Bulletin, 1971; COD 1001100). The relaxed volume is 0.8% smaller. In the measured cell, the relaxed fractional coordinates put every atom within 0.05 Å of its measured place."], "notes_on_the_results": {"notes": ["Relaxed LiTi₂O₄: space group Fd-3m, 14 atoms in the primitive cell, 10.47 Å³ per atom, 3.78 g/cm³", "Neighbours: Li has 4 O at 1.99 Å [LiO₄ tetrahedron]. Ti has 6 O at 2.00 Å [TiO₆ octahedron, angles 84 to 96°]. O has 1 Li at 1.99 Å and 3 Ti at 2.00 Å. The shortest Ti–Ti distance is 2.96 Å, Li–Ti 3.47 Å and Li–Li 3.62 Å.", "Formation energy: −2.968 eV per atom, from bcc Li (space group Im-3m), hcp Ti (space group P6_3/mmc) and O₂ molecules.", "Magnetism: undecided, since the lowest states are too close to rank with confidence. One has no moments, and the results here are for another, which is ferromagnetic, with a net moment of 0.64 μB per formula unit (μ₀M = 0.102 T). The moments within atomic spheres, whose radii are about 0.4 of each atom's shortest bond and so grow with it, are Ti 0.22 μB.", "No state is clearly lower than this one, of those found from five collinear starts. With the full k-points, and relaxed only where that promised a gain, the best other state, which has no moments, lies 3.0 meV per Ti higher. One rougher run, whose opposed spins are slight within the atomic spheres, ended 0.5 meV per Ti above parallel spins, and isn't counted among the other states.", "Band gap (MS2): none, so it is a metal. Its electrons could fill whole bands, but these overlap the next by at least 0.76 eV. The density of states at the Fermi level, averaged over about 0.1 eV, is 0.27 per eV per atom. Its spin polarisation is 26%, in favour of the majority spin."]}, "run_times": {"this_calculation": ["VASP, MS2 single point, 9 runs: from 91 s (14 atoms, 5×5×5 k-mesh, light settings) to 15 min (28 atoms, 64 k-points, spin-polarised, light settings) on 4 vCPUs (AMD EPYC), summing to 59 min.", "The learned potential PET-OMat, finite-difference Hessian to precondition DFT's relaxation (14 atoms): 8 s on 4 vCPUs (AMD EPYC).", "VASP, MS2 relaxation (14 atoms, 5×5×5 k-mesh, 3 steps): 3.0 min on 16 vCPUs (AMD EPYC).", "VASP, MS2 single point with band energies (14 atoms, 7×7×7 k-mesh, bands at 47 k-points, spin-polarised): 8.1 min on 16 vCPUs (AMD EPYC).", "Together these used 6.9 vCPU-hours."]}}